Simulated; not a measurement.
{"film": "borophosphosilicate glass with three B and two P to 14 Si", "guest": "Fe", "method": "Plane-wave PAW DFT in our DFT code, at Γ, in fixed periodic cells with one added atom of the guest. Many starts were proposed by a learned potential, and r²SCAN found every structure here, with a cutoff of 330 eV, coarse grids and a held total spin. Energies are single points at those structures, with a free spin and the program's search for lower electronic states, in r²SCAN, r²SCAN+rVV10 and PBEsol at 570 eV, and in HSE06 and DD-PBE0 at 510 eV. (The cutoffs are smooth, and the program's warnings quote their upper ends, 10% higher.) Another method may prefer another site, spin or path than r²SCAN's. DD-PBE0 is PBE0 with 1/ε∞ of exact exchange, here 0.46. A full shell with a wide gap was tested for a magnetic state only in r²SCAN. There is no spin–orbit coupling, and no thermal or zero-point term. A cell's highest filled and lowest empty Kohn–Sham levels are given where they lie at the guest, shifted for its images, which can put them outside the gap.", "cells": "The film is modelled by 5 periodic cells, with no surface, which were chosen from 12 for a low energy and a wide gap. Each was built from chosen groups, with no dangling bond, by Wooten, Winer and Weaire's bond switching on our own rough springs, at a chosen 2.18 g/cm³, so its chemistry is assumed, and a deposited film has more defects. The learned potential PET-MAD-S 1.6 then relaxed each, with or without a brief anneal, and kept whichever of 40 or more local disturbances lowered it, and r²SCAN+rVV10 relaxed it to zero stress. This record uses 2 of them.", "check_against_measurements": "We found no measured energy of solution or charge level to check these against. Ten ions' bonds in silica, two silicate glasses and As₂Se₃ were a mean of 3.7% from those in X-ray absorption, and mostly too long, which missed our mark of 3%. The measured ions have compensating charges nearby, which these lack, and six are in a glass of another composition.", "known_errors": "Cells scatter by a median 0.14 eV, and in 10 trials another seed's first search moved the stablest energy by a mean of 0.15 eV (each about 6% of a typical one), and at worst by 0.65 eV. In cells four times as large, 9 energies at charge +1 moved by a mean of 0.02 eV (about 1%), 16 at +2 by 0.10 eV (2%), and 10 at higher charges by 0.25 eV (5%), and at worst by 0.53 eV. About a tenth of charged sites have a potential that is centred away from the guest, and can be further off. VASP's r²SCAN, at the same structures, differed from 21 energies of solution by a mean of 0.04 eV (1.5%). A search twice as hard found a site over 0.1 eV lower for 16 of 81 charges, and ended that much higher for 3. Real films have rarer and deeper sites, and other defects, than a few small cells do, and their density may differ.", "film_alone": {"atoms_in_a_cell": {"Si": 28, "B": 6, "P": 4, "O": 75}, "density_g_per_cm3": 2.26, "r²SCAN_permittivity_at_Γ_as_a_median_of_three_cells": {"static": 3.95, "optical": 2.19}, "gap_at_Γ_eV": {"r²SCAN": 5.89, "r²SCAN+rVV10": 5.76, "PBEsol": 5.25, "HSE06": 7.01, "DD-PBE0": 9.91}}, "definitions": "An energy of solution is that of moving one atom from its own crystal (ferromagnetic bcc Fe, relaxed in each semilocal method on a dense mesh), or from the vacuum, to the lowest site found in a cell. Any electrons go to or from the middle of that method's gap. A real contact sets another Fermi level, and each eV higher adds the charge × 1 eV, so a negative energy needn't mean that the metal dissolves. A charge is the whole cell's, and needn't be the guest's oxidation state. Its images are corrected by Kumagai and Oba's scheme. Charges from −1 to +3 were tried. A learned potential relaxed over 100 starts in a cell, in its voids and its bonds, and at each charge r²SCAN relaxed the lowest few and some others. In cell 2 r²SCAN also started from low sites found there for Ni. The guest replaces no atom, so a slow reaction with the film could end lower. A charge has values only if r²SCAN leaves no loose electron, hole or spin in the film in at least half of the cells, though the film's own bonds may take up or give a pair of electrons. A level under 0 or over the gap lies in a band. Two of the film's atoms count as bonded up to 0.33 Å over their covalent radii's sum, unless both are Si, Ge, B or P and they share two or more N, O or C neighbours. A bond is listed as broken or made only if their distance also changes by over 0.5 Å, and a metal's contacts with metals, Si or Ge aren't listed.", "stablest_charge_at_mid-gap": {"r²SCAN": "0", "r²SCAN+rVV10": "0", "PBEsol": "0", "HSE06": "0", "DD-PBE0": "+2"}, "its_mean_energy_of_solution_eV": {"from_its_crystal": {"r²SCAN": 1.65, "r²SCAN+rVV10": 1.61, "PBEsol": 2.46}, "from_the_free_atom": {"r²SCAN": -2.97, "r²SCAN+rVV10": -3.28, "PBEsol": -3.2, "HSE06": -2.49, "DD-PBE0": -3.37}}, "references'_moments_μB": {"the_free_atom": 4.0, "an_atom_of_its_crystal": {"r²SCAN": 2.6, "r²SCAN+rVV10": 2.6, "PBEsol": 2.1}}, "mean_charge_levels_over_the_valence_edge_eV": {"r²SCAN": {"+3/+2": -0.9, "+2/+1": 2.48, "+1/0": 2.65, "0/−1": 4.2}, "r²SCAN+rVV10": {"+3/+2": -0.87, "+2/+1": 2.47, "+1/0": 2.62, "0/−1": 4.18}, "PBEsol": {"+3/+2": -0.79, "+2/+1": 2.04, "+1/0": 2.31, "0/−1": 3.7}, "HSE06": {"+3/+2": -0.5, "+2/0": 3.49, "0/−1": 5.33}, "DD-PBE0": {"+3/+2": 0.99, "+2/0": 5.42, "0/−1": 7.43}}, "methods_agree_on": {"the_stablest_charge": false, "the_sign_from_its_crystal": true, "the_sign_from_the_free_atom": true}, "by_charge": {"−1": {"mean_from_its_crystal_eV": {"r²SCAN": 2.91, "r²SCAN+rVV10": 2.9, "PBEsol": 3.53}, "mean_from_the_free_atom_eV": {"r²SCAN": -1.72, "r²SCAN+rVV10": -1.98, "PBEsol": -2.13, "HSE06": -0.66, "DD-PBE0": 0.04}, "r²SCAN_lowest_sites": {"cell 1": {"from_its_crystal_eV": 2.44, "film's_bonds_changed": {"broken": {"P–O": 1}, "made": {"B–O": 2}}, "neighbours_Å": "O 1.90, O 1.92", "guest's_Bader_charge_e": 0.86, "cell's_moment_μB": 3.0, "guest's_Hirshfeld_moment_μB": 2.94, "highest_filled_level": {"over_the_film's_valence_edge_eV": 4.52, "share_on_the_guest": 0.79}, "atoms_within_3.6_Å_of_the_guest_xyz": "O -0.35 1.30 -1.35; O 0.38 -1.65 0.91; O -1.84 -1.51 -1.05; O 2.56 -1.19 -1.03; O 0.42 -1.76 -2.43; Si -1.18 -1.68 -2.52; O 3.05 1.14 0.10; P 0.31 -3.14 0.82; P -0.89 2.43 -2.15; Si -2.38 -2.63 0.00; O 0.72 1.73 3.07"}, "cell 2": {"from_its_crystal_eV": 3.37, "charge_correction_in_that_eV": 0.33, "film's_bonds_changed": {"broken": {"P–O": 2}, "made": {"B–O": 1}}, "neighbours_Å": "O 1.82, O 1.85, P 2.31, O 2.48", "guest's_Bader_charge_e": 1.25, "cell's_moment_μB": 3.0, "guest's_Hirshfeld_moment_μB": 3.23, "highest_filled_level": {"over_the_film's_valence_edge_eV": 3.45, "share_on_the_guest": 0.82}, "lowest_empty_level": {"over_the_film's_valence_edge_eV": 5.14, "share_on_the_guest": 0.18}, "atoms_within_3.6_Å_of_the_guest_xyz": "O -0.01 -1.80 0.27; O -0.63 1.55 0.79; P -1.33 0.29 -1.87; O 2.29 0.69 -0.67; O -2.51 -0.51 -1.03; Si 2.97 0.46 0.81; O 2.74 -1.08 1.19; Si -1.52 2.03 2.01; O 2.26 1.42 1.89; Si -0.66 -3.25 0.31; O -1.24 -0.44 -3.23"}}}, "0": {"mean_from_its_crystal_eV": {"r²SCAN": 1.65, "r²SCAN+rVV10": 1.61, "PBEsol": 2.46}, "mean_from_the_free_atom_eV": {"r²SCAN": -2.97, "r²SCAN+rVV10": -3.28, "PBEsol": -3.2, "HSE06": -2.49, "DD-PBE0": -2.44}, "r²SCAN_lowest_sites": {"cell 1": {"from_its_crystal_eV": 1.69, "film's_bonds_changed": {"broken": {"P–O": 1}, "made": {"B–O": 2}}, "neighbours_Å": "O 1.89, O 1.90, O 2.22, O 2.24", "guest's_Bader_charge_e": 1.49, "cell's_moment_μB": 4.0, "guest's_Hirshfeld_moment_μB": 3.63, "lowest_empty_level": {"over_the_film's_valence_edge_eV": 3.03, "share_on_the_guest": 0.87}, "atoms_within_3.6_Å_of_the_guest_xyz": "O 0.01 -1.41 1.27; O -0.64 1.52 -0.94; O -0.02 -1.24 -1.84; O 2.04 -0.72 -0.59; O -2.23 -1.21 -0.60; Si 1.59 -1.39 -2.01; Si -1.63 -1.37 -2.10; O 2.68 1.46 0.58; P -0.05 -2.92 1.21; Si 3.31 0.06 0.09; P -1.23 2.65 -1.75"}, "cell 2": {"from_its_crystal_eV": 1.62, "film's_bonds_changed": {"broken": {"P–O": 1}}, "neighbours_Å": "O 1.85, O 1.85, O 1.94", "guest's_Bader_charge_e": 1.37, "cell's_moment_μB": 4.0, "guest's_Hirshfeld_moment_μB": 3.57, "highest_filled_level": {"over_the_film's_valence_edge_eV": 2.73, "share_on_the_guest": 0.91}, "lowest_empty_level": {"over_the_film's_valence_edge_eV": 4.8, "share_on_the_guest": 0.83}, "atoms_within_3.6_Å_of_the_guest_xyz": "O 1.79 0.12 -0.46; O -0.68 1.68 0.36; O -0.55 -1.65 -0.85; P -0.38 2.93 -0.54; Si 2.43 -0.38 -1.80; P 0.18 -2.33 -1.97; O -0.73 2.37 -2.08; O 1.26 2.89 -0.75; O 1.58 -1.78 -2.26; O -2.49 -1.44 1.99; O -2.95 0.96 -1.74"}}}, "+1": {"mean_from_its_crystal_eV": {"r²SCAN": 1.94, "r²SCAN+rVV10": 1.87, "PBEsol": 2.77}, "mean_from_the_free_atom_eV": {"r²SCAN": -2.68, "r²SCAN+rVV10": -3.02, "PBEsol": -2.88, "HSE06": -2.4, "DD-PBE0": -2.51}, "r²SCAN_lowest_sites": {"cell 1": {"from_its_crystal_eV": 1.77, "charge_correction_in_that_eV": 0.43, "film's_bonds_changed": "none", "neighbours_Å": "O 1.90, O 1.94, O 2.58", "guest's_Bader_charge_e": 0.88, "cell's_moment_μB": 3.0, "guest's_Hirshfeld_moment_μB": 2.95, "highest_filled_level": {"over_the_film's_valence_edge_eV": 3.32, "share_on_the_guest": 0.79}, "atoms_within_3.6_Å_of_the_guest_xyz": "O -0.44 1.32 -1.30; O 0.42 -1.62 0.97; O -1.87 -1.50 -0.94; O 0.39 -1.96 -2.29; O 2.88 0.98 -0.11; Si -1.19 -1.75 -2.40; P 0.25 -3.09 1.01; O 2.68 -1.46 -1.21; P -0.96 2.43 -2.14; Si -2.43 -2.64 0.07"}, "cell 2": {"from_its_crystal_eV": 2.12, "charge_correction_in_that_eV": 0.44, "film's_bonds_changed": "none", "neighbours_Å": "O 1.96, O 2.06, O 2.16", "guest's_Bader_charge_e": 0.89, "cell's_moment_μB": 3.0, "guest's_Hirshfeld_moment_μB": 2.94, "highest_filled_level": {"over_the_film's_valence_edge_eV": 3.24, "share_on_the_guest": 0.86}, "atoms_within_3.6_Å_of_the_guest_xyz": "O 0.69 1.80 -0.33; O 0.18 -1.29 -1.59; O -1.35 -1.31 1.06; Si -2.52 -0.12 1.19; P 1.47 2.01 -1.59; O -3.02 0.32 -0.27; O 2.39 0.79 -1.80; O -2.09 1.06 2.17; O -1.78 1.12 -2.45; O 0.17 0.35 3.23; P 0.94 -2.10 -2.56; Si -1.79 -2.87 0.71; Si -2.87 1.51 -1.34"}}}, "+2": {"mean_from_its_crystal_eV": {"r²SCAN": 2.41, "r²SCAN+rVV10": 2.27, "PBEsol": 3.36}, "mean_from_the_free_atom_eV": {"r²SCAN": -2.22, "r²SCAN+rVV10": -2.61, "PBEsol": -2.3, "HSE06": -2.47, "DD-PBE0": -3.37}, "r²SCAN_lowest_sites": {"cell 1": {"from_its_crystal_eV": 2.2, "charge_correction_in_that_eV": 1.65, "film's_bonds_changed": "none", "neighbours_Å": "O 1.89, O 1.90, O 2.29, O 2.33", "guest's_Bader_charge_e": 1.51, "cell's_moment_μB": 4.0, "guest's_Hirshfeld_moment_μB": 3.65, "highest_filled_level": {"over_the_film's_valence_edge_eV": -0.3, "share_on_the_guest": 0.94}, "lowest_empty_level": {"over_the_film's_valence_edge_eV": 1.49, "share_on_the_guest": 0.87}, "atoms_within_3.6_Å_of_the_guest_xyz": "O -0.57 1.54 -0.93; O 0.34 -1.38 1.27; O 0.26 -1.46 -1.75; O -1.95 -1.18 -0.52; Si -1.36 -1.48 -2.03; O 2.62 1.19 0.22; O 2.56 -1.24 -0.81; P 0.14 -2.87 1.35; Si 1.83 -1.77 -2.13; P -1.11 2.66 -1.78; O -1.64 -0.25 -3.01; Si -2.55 -2.37 0.47; Si 3.52 -0.14 -0.13"}, "cell 2": {"from_its_crystal_eV": 2.62, "charge_correction_in_that_eV": 1.69, "film's_bonds_changed": "none", "neighbours_Å": "O 1.89, O 1.94, O 2.19, O 2.23", "guest's_Bader_charge_e": 1.49, "cell's_moment_μB": 4.0, "guest's_Hirshfeld_moment_μB": 3.64, "highest_filled_level": {"over_the_film's_valence_edge_eV": -0.13, "share_on_the_guest": 0.91}, "lowest_empty_level": {"over_the_film's_valence_edge_eV": 1.47, "share_on_the_guest": 0.85}, "atoms_within_3.6_Å_of_the_guest_xyz": "O 0.50 -1.23 -1.35; O 0.84 1.74 -0.12; O -1.06 -1.20 1.49; O -2.18 0.45 0.07; Si -2.24 -0.03 1.62; O -1.45 1.37 -2.14; P 1.75 2.05 -1.29; O 2.65 0.80 -1.45; Si -2.49 1.68 -0.97; O -1.77 1.17 2.54; Si -1.49 -2.77 1.12; P 1.27 -2.04 -2.35; O -2.32 -2.58 -0.26; O 0.51 0.46 3.50"}}}, "+3": {"mean_from_its_crystal_eV": {"r²SCAN": 6.25, "r²SCAN+rVV10": 6.03, "PBEsol": 6.78}, "mean_from_the_free_atom_eV": {"r²SCAN": 1.63, "r²SCAN+rVV10": 1.14, "PBEsol": 1.12, "HSE06": 1.53, "DD-PBE0": 0.59}, "r²SCAN_lowest_sites": {"cell 1": {"from_its_crystal_eV": 6.14, "charge_correction_in_that_eV": 3.57, "film's_bonds_changed": {"made": {"Si–O": 1}}, "neighbours_Å": "O 1.87, O 1.88, O 1.99, O 2.09, O 2.45", "guest's_Bader_charge_e": 1.91, "cell's_moment_μB": 5.0, "guest's_Hirshfeld_moment_μB": 4.13, "lowest_empty_level": {"over_the_film's_valence_edge_eV": -1.74, "share_on_the_guest": 0.87}, "atoms_within_3.6_Å_of_the_guest_xyz": "O 0.00 -1.13 1.49; O -0.76 1.60 -0.63; O -0.09 -1.29 -1.51; O 1.91 -0.65 -0.54; O -2.23 -0.99 -0.25; Si -1.73 -1.34 -1.79; O 2.29 1.52 0.71; Si 1.61 -1.48 -1.98; Si 3.09 0.17 0.30; P -0.17 -2.64 1.64; P -1.38 2.75 -1.45; O -2.05 -0.12 -2.76; O 1.46 -0.25 -3.19; O 0.99 -3.33 0.88"}, "cell 2": {"from_its_crystal_eV": 6.37, "charge_correction_in_that_eV": 3.73, "film's_bonds_changed": "none", "neighbours_Å": "O 1.82, O 1.89, O 2.07, O 2.09, O 2.17", "guest's_Bader_charge_e": 1.9, "cell's_moment_μB": 5.0, "guest's_Hirshfeld_moment_μB": 4.1, "lowest_empty_level": {"over_the_film's_valence_edge_eV": -1.82, "share_on_the_guest": 0.83}, "atoms_within_3.6_Å_of_the_guest_xyz": "O 0.93 -1.26 -0.92; O 1.19 1.46 0.23; O -1.89 0.63 0.59; O -0.50 -0.94 1.80; O -0.99 1.16 -1.55; Si -1.76 0.14 2.16; Si -2.18 1.77 -0.57; O -1.58 -2.47 0.10; P 2.13 1.94 -0.88; Si -0.83 -2.61 1.55; Si -0.05 1.69 -2.83; P 1.67 -2.16 -1.91; O 3.05 0.75 -1.20; O 1.27 2.37 -2.10; O 0.48 0.33 -3.46; O -1.32 1.38 3.02"}}}}, "run_times": ["the guest's starting places, by geometry alone, 2 runs: 9 to 11 s each on 4 vCPUs (AMD EPYC 9755).", "relaxations with a learned potential, and not DFT, 20 runs (114 atoms): 4 to 28 s each on one shared H100.", "relaxations at each charge, in r²SCAN at the searches' cutoff, in our DFT code, 2 runs (114 atoms): 489 to 509 s each on one H100.", "relaxations at each charge, in r²SCAN at the searches' cutoff, in our DFT code, 6 runs (114 atoms): 468 to 2,508 s each on 4 vCPUs (AMD EPYC 9755).", "single points in r²SCAN, then r²SCAN+rVV10, then PBEsol, with the search for lower states, in our DFT code, 12 runs (113 to 114 atoms): 68 to 453 s each on 8 vCPUs (AMD EPYC, AMD EPYC 9755, Intel Xeon).", "single points in HSE06, then DD-PBE0, with the search for lower states, in our DFT code, 2 runs (113 atoms): 15 to 17 s each on one H200.", "relaxations of the film with the guest taken out, in r²SCAN at the searches' cutoff, in our DFT code, 2 runs (113 atoms): 636 to 682 s each on 4 vCPUs (AMD EPYC 9755).", "single points in r²SCAN, with the search for lower states, in our DFT code, 2 runs (113 atoms): 55 to 106 s each on 8 vCPUs (AMD EPYC 9755).", "single points in HSE06, then DD-PBE0, with the search for lower states, in our DFT code, 10 runs (114 atoms): 31 to 58 s each on one H100.", "the free atom in r²SCAN, in our DFT code (1 atoms): 56 s on 8 vCPUs (AMD EPYC).", "the free atom in r²SCAN+rVV10, in our DFT code (1 atoms): 90 s on 8 vCPUs (AMD EPYC).", "the free atom in PBEsol, in our DFT code (1 atoms): 75 s on 8 vCPUs (AMD EPYC).", "the free atom in HSE06, in our DFT code (1 atoms): 60 s on 8 vCPUs (AMD EPYC).", "the free atom in DD-PBE0, in our DFT code (1 atoms): 212 s on 8 vCPUs (AMD EPYC 9755).", "the guest's own crystal, relaxed in r²SCAN, in our DFT code (1 atoms): 8 s on 8 vCPUs (AMD EPYC).", "the guest's own crystal, relaxed in r²SCAN+rVV10, in our DFT code (1 atoms): 10 s on 8 vCPUs (AMD EPYC).", "the guest's own crystal, relaxed in PBEsol, in our DFT code (1 atoms): 7 s on 8 vCPUs (AMD EPYC)."]}